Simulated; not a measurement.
{"formula": "La8Ge3Se4S", "space_group": "R-3m", "property": "plasma frequency and Fermi velocity", "method": {"name": "r²SCAN+rVV10", "program": "The DFT code and BoltzTraP2 26.3.1", "known_error": "In our tests on 28 metals, its plasma frequencies missed the measured ones by 13% in the median and were mostly too high, most of all in the magnets Fe and FeSn, at 1.7 and 2.6 times the measured."}, "notes": ["BoltzTraP2 interpolated the bands from 344 irreducible k-points. The sums over the Fermi surface are at 300 K, without spin–orbit coupling. The plasma frequency is Drude's, unscreened. All electrons are taken to have one mean free path λ, which isn't calculated. Correlations that make electrons heavier are left out."], "values": {"plasma_frequency_eV": 3.05, "rms_fermi_velocity_1e5_m_per_s": 6.06, "resistivity_times_mean_free_path_1e-16_ohm_m2": 32.1}, "structure": {"cell": {"a": 8.679, "c": 21.319}, "sites": [["La", "6c", 0, 0, 0.2473], ["La", "18h", 0.1658, 0.8342, 0.087], ["Ge", "9d", 0.5, 0, 0.5], ["Se", "3a", 0, 0, 0], ["Se", "9e", 0.5, 0, 0], ["S", "3b", 0, 0, 0.5]], "relaxed_in": "r²SCAN+rVV10", "starting_structure": "a calculated one from the Alexandria database"}, "ground_state": {"method": "r²SCAN+rVV10", "program": "dft", "energy_above_hull_meV_per_atom": 6, "magnetic_order": "none"}, "notes_on_the_results": {"notes": ["On their own k-mesh, these sums have 0.28 states per eV and atom at the Fermi level.", "The resistivity times λ is 32.0 × 10⁻¹⁶ Ω m² in the ab plane and 32.3 along c, with a harmonic mean of 32.1."]}, "run_times": {"this_property": ["r²SCAN+rVV10 single point with band energies, 7 runs (16 atoms, 5×5×5 k-mesh): from 16 s (bands at 28 k-points) to 48 s (bands at 320 k-points) on 16 vCPUs (AMD EPYC), summing to 3.6 min.", "BoltzTraP2, band interpolation and Boltzmann transport, 4 runs (16 atoms, 4 bands): from 3 s (28 irreducible k-points) to 4 s (146 irreducible k-points) on 4 vCPUs, summing to 13 s.", "Together these used 59 vCPU-minutes."]}}